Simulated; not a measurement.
{"title": "The resistivity that dilute F adds to Al", "method": "Plane-wave PAW DFT in our DFT code, at 570 eV with a Fermi–Dirac smearing of 0.1 eV. In a small cell of 64 sites, r²SCAN relaxed each defect from one or more shaken starts with no symmetry, and the lowest end was searched for lower electronic and magnetic states in each functional but LAK, which is run without spin, and only where r²SCAN finds no moment. A moment that gains under 0.01 eV is dropped. That form, and up to two within 0.2 eV of it, were then relaxed with their symmetry held in a large cell of 216 sites at the crystal's own lattice, which chose between them. The resistivity is that of a lone defect in the infinite metal, to all orders in the large cell's self-consistent potential (on 3×3×3 k-points), and is averaged over its equivalent sites and orientations. One at.% is one defect for each 100 of the crystal's atoms. PBEsol, RPBE and LAK take the same structure, scaled to their own volume of the crystal. It's the cold, dilute limit, with no phonons, clusters or Kondo effect, and with no spin–orbit coupling unless that is named.", "our tests": "In our r²SCAN tests on about ten symmetric defects in six good metals, a denser mesh or a smearing of 0.04 eV changed the resistivity by at most 2%, and a cell of half the size by at most 4% (or 5% for one very weak scatterer). On 28 impurities' places, about twice as many fresh starts of the same kinds found nothing lower by more than about 0.01 eV, but other kinds of start often did. The functionals' spread is no bound on the error. Every guest between the sites also had a separate search, which began with it in a host atom's place. That found a lower form for about one in twelve, all in compounds, and their records give that form or tell of it. About half of all the guests between the sites also had a wider search in VASP, which led to a form lower than ours for about 4% of them, so some of the rest probably have one too. Where H, B, C, N, O, F, P, S, Cl or Ar stands for a host atom, it was also searched from farther off that site. That found a lower form or pair at about one site in five, as their records say. Other guests had that search only in a few roomy hosts. About 600 of the searched sites also had a wider search in VASP, which led to a still lower form or pair at about 4% of them, so some of the rest probably have one too.", "lab check": "This method passed its lab check on elemental metals. The main method differed from the measured residual resistivities of 67 solutes and vacancies, in 12 elemental metals, by 30% on average, where our limit for passing is 35%. The 6 vacancies were off by a factor of 1.6 on average (5 too high), and the 12 solutes in cobalt by a factor of 1.6 on average (11 too low). The worst was a magnetic solute, too low by a factor of 4.9 in r²SCAN, but within a quarter in three other functionals. The main method differed from 6 less certain values, among them Ru's only two, by a factor of 2.3 on average. We found no measurement for Rh, Ir or a compound.", "host": {"formula": "Al", "structure": "fcc", "space group": "Fm-3m (225)", "a, b and c in r²SCAN, Å": [3.995, 3.995, 3.995]}, "defects": [{"defect": "F between the sites", "the added resistivity in the dilute limit, in µΩ·cm per at.%, as a mean over directions": {"r²SCAN": 2.75, "PBEsol": 2.56, "RPBE": 2.53, "LAK": 2.84}, "the methods' range, as % of their mean": 12, "that resistivity from the small cell, in r²SCAN": {"relaxed": 2.7}, "the relaxed defect, in r²SCAN": {"nearest atoms' distances from it, Å (and those of their sites in the perfect crystal)": ["4 Al at 2.00 (1.73)"], "largest move of a host atom, Å": 0.27, "swelling of the crystal at a fixed number of sites, Å³, from the stress": 13.9}, "search": {"starts": 3, "of which ended in this form": 3}}, {"defect": "F bound to a vacancy on the Al site", "the added resistivity in the dilute limit, in µΩ·cm per at.%, as a mean over directions": {"r²SCAN": 3.71, "PBEsol": 3.39, "RPBE": 3.36, "LAK": 3.82}, "the methods' range, as % of their mean": 13, "that resistivity from the small cell, in r²SCAN": {"relaxed": 3.66, "with the host's atoms left on their sites": 3.48}, "the relaxed defect, in r²SCAN": {"nearest atoms' distances from it, Å (and those of their sites in the perfect crystal)": ["3 Al at 1.94 (1.80)"], "largest move of a host atom, Å": 0.16, "distance from the site's middle, Å": 1.56, "swelling of the crystal at a fixed number of sites, Å³, from the stress": 4.6}, "search": {"starts": 4, "of which ended in this form": 4}}], "where it sits": {"about": "Each place's energy over the lowest one's, in eV, with any host atom that it replaces returned to the crystal. Vibrations are left out, and this doesn't say how much dissolves.", "between the sites": {"r²SCAN": 0.32, "PBEsol": 0.15, "RPBE": 0.28}, "bound to a vacancy on the Al site": {"r²SCAN": 0.0, "PBEsol": 0.0, "RPBE": 0.0}}, "series": ["The resistivity of F between the sites in conductors for wiring", "The resistivity of foreign atoms between the sites of Al", "The resistivity of F in place of an atom in conductors for wiring", "The resistivity of foreign atoms on the Al site of Al"], "structures, in r²SCAN": {"crystal": {"primitive vectors, Å": [[0.0, 1.9977, 1.9977], [1.9977, 0.0, 1.9977], [1.9977, 1.9977, 0.0]], "atoms, Å": ["Al 0 0 0"], "supercell, in primitive vectors": [[6, 0, 0], [0, 6, 0], [0, 0, 6]]}, "F between the sites": {"place in the crystal, Å": [2.997, 2.997, 2.997], "nearest atoms, from there": ["F 0 0 0", "Al 1.154 -1.154 -1.154", "Al -1.154 1.154 -1.154", "Al -1.154 -1.154 1.154", "Al 1.154 1.154 1.154", "Al -0.993 -0.993 -3.002", "Al 0.993 0.993 -3.002", "Al -0.993 -3.002 -0.993", "Al 3.002 0.993 -0.993", "Al 0.993 -3.002 0.993", "Al 3.002 -0.993 0.993", "Al -3.002 -0.993 -0.993", "Al 0.993 3.002 -0.993", "Al 0.993 -0.993 3.002", "Al -3.002 0.993 0.993", "Al -0.993 3.002 0.993", "Al -0.993 0.993 3.002"]}, "F bound to a vacancy on the Al site": {"place in the crystal, Å": [0.0, 0.0, 0.0], "nearest atoms, from there": ["F 0.899 0.899 0.899", "Al -1.958 -1.958 0.015", "Al -1.958 0.015 -1.958", "Al 0.015 -1.958 -1.958", "Al 0 -2.014 2", "Al 0 2 -2.014", "Al -2.014 0 2", "Al -2.014 2 0", "Al 2 0 -2.014", "Al 2 -2.014 0", "Al 2.066 2.066 -0.128", "Al 2.066 -0.128 2.066", "Al -0.128 2.066 2.066", "Al -0.004 -0.004 3.996", "Al -0.004 3.996 -0.004", "Al 3.996 -0.004 -0.004", "Al -4.001 0.003 0.003", "Al 0.003 -4.001 0.003", "Al 0.003 0.003 -4.001", "Al 3.976 1.976 1.976", "Al 1.976 3.976 1.976", "Al 1.976 1.976 3.976", "Al -3.986 -1.989 -1.989", "Al -1.989 -3.986 -1.989", "Al -1.989 -1.989 -3.986"]}}, "run_times": ["r²SCAN relaxation of the perfect crystal in our DFT code (1 atoms): 3 s on 8 vCPUs (AMD EPYC).", "r²SCAN relaxations from several starts, without symmetry, in our DFT code, 2 runs (64 to 65 atoms): 255 to 347 s each on 16 vCPUs (AMD EPYC).", "r²SCAN search for lower electronic states in our DFT code, 2 runs (64 to 65 atoms): 87 to 114 s each on 16 vCPUs (AMD EPYC).", "PBEsol stresses of the perfect crystal, for its volume, in our DFT code (1 atoms): 5 s on 8 vCPUs (AMD EPYC).", "PBEsol search for lower electronic states in our DFT code, 2 runs (64 to 65 atoms): 50 to 60 s each on 16 vCPUs (AMD EPYC).", "RPBE stresses of the perfect crystal, for its volume, in our DFT code (1 atoms): 6 s on 8 vCPUs (AMD EPYC).", "RPBE search for lower electronic states in our DFT code, 2 runs (64 to 65 atoms): 44 to 76 s each on 16 vCPUs (AMD EPYC).", "r²SCAN relaxation in our DFT code, 2 runs (216 to 217 atoms): 106 to 457 s each on 16 vCPUs (AMD EPYC, Intel Xeon).", "r²SCAN residual resistivity in our DFT code, 5 runs (64 to 217 atoms): 36 to 264 s each on 16 vCPUs (AMD EPYC, Intel Xeon).", "PBEsol residual resistivity in our DFT code, 2 runs (216 to 217 atoms): 187 to 243 s each on 16 vCPUs (AMD EPYC).", "RPBE residual resistivity in our DFT code, 2 runs (216 to 217 atoms): 162 to 186 s each on 16 vCPUs (AMD EPYC).", "LAK stresses of the perfect crystal, for its volume, in our DFT code (1 atoms): 6 s on 8 vCPUs (AMD EPYC).", "LAK residual resistivity in our DFT code, 2 runs (216 to 217 atoms): 204 to 220 s each on 16 vCPUs (AMD EPYC).", "r²SCAN single point on the perfect supercell in our DFT code, 2 runs (64 to 216 atoms): 6 to 15 s each on 16 vCPUs (AMD EPYC).", "PBEsol single point on the perfect supercell in our DFT code (216 atoms): 14 s on 16 vCPUs (AMD EPYC).", "RPBE single point on the perfect supercell in our DFT code (216 atoms): 13 s on 16 vCPUs (AMD EPYC).", "r²SCAN stresses of the perfect crystal, for its volume, in our DFT code (1 atoms): 4 s on 8 vCPUs (AMD EPYC)."]}